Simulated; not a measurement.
{"formula": "La2MgGeO6", "space_group": "R-3", "property": "point defect", "of": {"defect": "Ca on La's site"}, "method": {"name": "HSE06 supercell at one k-point, with the atoms held where r²SCAN left them after a search in PBEsol, and corrected for its size", "program": "VASP 6.6.1, with our DFT code for the band gap and the permittivities, and pydefect 0.10.1 for the correction", "known_error": "Only two deep acceptors' levels were checked, which were 0.06 and 0.13 eV deeper than measured; it binds localised holes less deeply than our study in r²SCAN, by up to 2 eV in the widest gaps."}, "notes": ["Charges from +1 to −1 were calculated, in a supercell of 70 atoms whose images lie 9.5 Å apart. There, at one mean-value k-point, away from Γ, VASP relaxed eight defect structures with PBEsol, and then, with r²SCAN, the best at each charge that the defect held. A relaxation stops, often at its first step in the second functional, once it is predicted to gain under 4 meV more in the first or 8 meV in the second, and that gain is counted. One that runs out of steps may have up to 50 meV left. The size correction (after Kumagai and Oba) uses a static permittivity of 22 to 33 by axis.", "This Ca has no valence electron left to give once the defect's charge is −1, so at +1 the further holes are on the host's atoms, some of which may have formed a new bond. Only the nearest neighbours are listed, so longer bonds may be left out.", "The remaining notes are on the crystal's structure and ground state.", "The gap in r²SCAN is typically 20 to 30% too narrow, by our tests."], "caution": "Some of these results are doubtful; see the notes after them.", "values": {"host_band_gap_eV": 6.0, "stable_charges": null, "transition_levels": [{"charges": "+1/-1", "above_valence_band_eV": null, "below_conduction_band_eV": null}]}, "structure": {"cell": {"a": 5.521, "c": 13.334}, "sites": [["La", "6c", 0, 0, 0.2506], ["Mg", "3a", 0, 0, 0], ["Ge", "3b", 0, 0, 0.5], ["O", "18f", 0.0148, 0.4494, 0.2477]], "relaxed_in": "r²SCAN", "starting_structure": "a measured one from the Crystallography Open Database"}, "ground_state": {"method": "r²SCAN", "program": "our DFT code", "energy_above_hull_meV_per_atom": 0, "magnetic_order": "none"}, "notes_on_the_results": {"notes": ["VASP then ran HSE06 on three of the defect's structures and on the perfect cell, with the atoms held. Those are the states that were stable in r²SCAN or might become so, and the hybrid hasn't tested any other charge. The valence-band top is the perfect cell's highest level, moved by r²SCAN's step from its k-point to the true top, and the gap of 6.0 eV is HSE06's by our DFT code.", "As the Fermi level rises through the gap, the defect's charge seems to go from +1 to −1. (+1/−1) isn't settled: at a charge of 0, the study in r²SCAN, with self-interaction taken out, traps its hole, and the hybrid binds it less than that study does, and by under 0.6 eV if at all, on a structure from that study. Whatever that state's energy, the charges +1 and −1 cross 0.78 eV above the valence-band top and 5.21 eV below the conduction-band bottom, so the acceptor level is at least that deep. The charge of +1 may not be stable at all, since the state at a charge of 0 may lie lower.", "Counting from the valence-band top, the study from r²SCAN's energies, in the same gap, has (+1/0) unsettled at 0.57 eV; (0/−1) at 0.82 eV. That study's energy at a charge of 0 isn't plain r²SCAN's, whose self-interaction tends to spread a carrier. The trapped hole's energy is taken from its orbital, as calculated in the same structure without that carrier.", "At a charge of −1, it has 9 O at 2.39 to 2.88 Å, where La had 9 O at 2.44 to 2.78 Å. At a charge of +1, it has 8 O at 2.27 to 2.82 Å, where La had 9 O at 2.44 to 2.78 Å (of which 1 O is now 3.18 Å away), and lies 0.4 Å off the site, and one O atom has moved 1.1 Å off its site.", "At a charge of +1, HSE06 leaves a force of 1.1 eV/Å, net of any in the perfect cell, on an atom, so that state might gain up to some tenths of an eV by relaxing. With self-interaction taken out, the study in r²SCAN traps a hole 0.82 eV from the valence-band top, at a charge of 0. Methods can differ by half an eV or more on such a carrier, even on one structure.", "Much of the conduction-band bottom lies on La, whose 4f levels r²SCAN misplaces, so the defect's levels are less sure than usual.", "These further numbers aren't settled. A state at a charge of 0 isn't counted, since a carrier is bound less than in r²SCAN with its self-interaction taken out. If it is counted, then by HSE06's own states, at +1, 0 and −1, the metastable (0/−1) lies 0.48 eV above the valence-band top.", "HSE06 often makes so wide a gap too narrow, by a few tenths of an eV or, in the widest, by over 2 eV, so levels may lie further from one edge or both than is given, and one just inside the true gap may be missed.", "The remaining notes are on the crystal's structure and ground state.", "The crystal's relaxation began in space group R3 with 10 atoms in the primitive cell, and ended within 0.03 Å of the higher symmetry of space group R-3."]}, "run_times": {"this_property": ["Our DFT code, r²SCAN single point, 2 runs (10 atoms): 4 s (80 k-points) and 6 s (7×7×7 k-mesh) on 4 vCPUs (AMD EPYC).", "Our DFT code, HSE06 single point with band energies (10 atoms, 50 k-points, bands at 3 k-points): 28 s on 16 vCPUs (AMD EPYC).", "Our DFT code, r²SCAN single point with band energies (10 atoms, 162 k-points, bands at 4 k-points): 7 s on 4 vCPUs (AMD EPYC).", "Our DFT code, r²SCAN DFPT Γ-point phonons, permittivity and Born charges with their ground state (10 atoms, 80 k-points, further k-points of its own for the field's response): 17 s on 16 vCPUs (AMD EPYC).", "pydefect, finite-size charge corrections, 18 runs: 2 to 4 s each on 4 vCPUs (AMD EPYC), summing to 44 s.", "Its runs, timed or not, include those on the perfect crystal, and the semilocal search for the defect's structures."]}}